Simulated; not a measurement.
{"formula": "Se", "space_group": "C222_1", "property": "large polarons", "method": {"name": "r²SCAN+rVV10, by Fröhlich's model and Feynman's solution of it, from the band masses, the Born charges and the vibrations at Γ, with the response to a field in r²SCAN", "program": "dft", "known_error": "In our tests on six simple semiconductors and halides, the electrons' coupling lay within 20% of the value that follows from measurements in five (listed by Devreese, arXiv:cond-mat/0004497) and was half of it in CuCl (whose measured phonon we took from memory), and holes, edges of d or f bands and compounds of Pb, Bi or Po weren't tested."}, "notes": ["Spin–orbit coupling is left out. Where an edge is made of the levels of Se, other than s levels, it can change that carrier's mass severalfold, and the other values change with the mass.", "Masses are in electron masses, at the polar phonons' energy from each band edge, and α is the Fröhlich coupling. The model leaves out short-range forces, which can trap a carrier whatever its α.", "Here k is in the reciprocal vectors of the cell that is given.", "The remaining notes are on the crystal's structure and ground state.", "The crystal's relaxation began in space group C2 with 4 atoms in the primitive cell, and ended within 0.03 Å of the higher symmetry of space group C222_1.", "The gap in r²SCAN+rVV10 is typically 20 to 30% too narrow, by our tests."], "caution": "Some of these results are doubtful; see the notes after them.", "structure": {"cell": {"a": 5.477, "b": 8.5, "c": 5.02}, "sites": [["Se", "8c", 0.1932, 0.1049, 0.1689]], "relaxed_in": "r²SCAN+rVV10", "starting_structure": "a calculated one from the Alexandria database"}, "values": {"electron_frohlich_coupling": null, "electron_polaron_binding_meV": null, "electron_polaron_mass_m_e": null, "hole_frohlich_coupling": null, "hole_polaron_binding_meV": null, "hole_polaron_mass_m_e": null, "mean_longitudinal_polar_phonon_meV": null}, "ground_state": {"method": "r²SCAN+rVV10", "program": "dft", "energy_above_hull_meV_per_atom": 39, "magnetic_order": "none"}, "notes_on_the_results": {"notes": ["A polar vibration is so soft that the coupling depends on small errors in the forces. The lowest polar one lies at 56 cm⁻¹, and its kinetic energy is 100% Se. Adding (2.5 meV)² to the square of each vibration's energy changes the coupling by more than our limit of 8%.", "ε∞ is 7.90 and ε₀ is 8.16, and 1/ε∞ − 1/ε₀, as a mean over directions, is 0.00411. The longitudinal polar modes that screen most lie between 7 and 37 meV. One mean stands for them only roughly. Of all this, only ε∞ counts as a value.", "Electrons, at a point near k = (0.44, 0.43, 0): the conductivity mass is 0.70, and α uses ⟨√m⟩² = 0.74. Summed over the polar modes, α is 0.12, and with a mean phonon of 13 meV the length √(ħ/2mω) is 19.6 Å. The polaron is bound by 1.6 meV, and its mass is 0.71. By direction and band, the masses run from about 0.48 to 1.5 or more, so one mass stands for them only roughly. Another valley at Γ, 0.06 eV further from the gap, is left out. None of these numbers for the electrons counts as a value, since they rest on that soft vibration.", "Holes, at a point near k = (0, 1, 0.45): the conductivity mass is 1.0, and α uses ⟨√m⟩² = 1.0. Summed over the polar modes, α is 0.14, and with a mean phonon of 14 meV the length √(ħ/2mω) is 16.3 Å. The polaron is bound by 2.0 meV, and its mass is 1.0. Another valley at a point near k = (0.47, 0, 0.05), 0.08 eV further from the gap, is left out. None of these numbers for the holes counts as a value, since they rest on that soft vibration.", "With so narrow a calculated gap, ε∞ and a light band's mass can be far off, and the polarons' values with them.", "The remaining notes are on the crystal's structure and ground state.", "Another structure of this formula, a measured one (COD 9008579) in space group P3_221, lies 39 meV per atom below the crystal."]}, "run_times": {"this_property": ["r²SCAN+rVV10 finite-difference Γ-point phonons with their ground state (4 atoms, 128 k-points): 21 s on 16 vCPUs (Intel Xeon).", "r²SCAN DFPT permittivity and Born charges with their ground state (4 atoms, 128 k-points, 336-point k-mesh for the density and further k-points of its own for the field's response): 78 s on 4 vCPUs (Intel Xeon).", "r²SCAN+rVV10 single point with band energies, 8 runs (4 atoms, 72 k-points): from 4 s (bands at 92 k-points) to 8 s (bands at 10 k-points) on 4 vCPUs, summing to 44 s.", "Together these used 14 vCPU-minutes."]}}